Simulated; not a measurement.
{"formula": "BaAu2SiSe4", "space_group": "I222", "property": "Pockels effect", "method": {"name": "r²SCAN perturbation theory for χ⁽²⁾, the Raman tensors and the Born charges, and r²SCAN+rVV10 finite displacements for the vibrations at Γ, in a clamped cell at 0 K and at low optical frequency", "program": "The DFT code, with our own scripts for combining those by Veithen, Gonze and Ghosez's formula", "known_error": "In our tests on three crystals whose gaps in r²SCAN are under 1.5 eV, CdSe's r was 0.9 times the measured one, GaAs's 1.4 times, and CuCl's had the wrong sign."}, "notes": ["r is in Voigt's notation, with x, y and z along a, b and c. Symmetry gives the entries that aren't listed, and all change sign in the inverted crystal.", "Each largest value is over all polarisations of the light and directions of the field. The field's sense, which isn't given, is the one that makes r positive, and its parts' signs follow that.", "A field E changes the refractive index n by −n³rE/2.", "A direction in square brackets is a lattice vector's.", "The values leave out spin–orbit coupling."], "caution": "The crystal's structure or ground state is in some doubt; see the notes after the results.", "values": {"largest_r_pm_per_V": 6.55, "largest_n3r_pm_per_V": 106, "largest_n3r_over_the_permittivity_along_the_field_pm_per_V": 7.62, "of_the_largest_r": {"light_polarised": "along [011]", "field": "along a", "electrons_part_pm_per_V": 1.24, "ions_part_pm_per_V": 5.3, "clamped_permittivity_along_the_field": 13.9, "vibrations_that_give_most": [{"frequency_cm-1": 28, "part_pm_per_V": 6.38, "kinetic_energy": "50% on Ba, 30% on Se and 19% on Au"}, {"frequency_cm-1": 47, "part_pm_per_V": -0.89, "kinetic_energy": "85% on Au and 12% on Ba"}]}, "r_pm_per_V": {"r41": -6.55, "r52": -1.7, "r63": -1.21}, "electrons_parts_pm_per_V": {"r41": -1.24, "r52": -1.08, "r63": -0.99}, "ions_parts_pm_per_V": {"r41": -5.31, "r52": -0.62, "r63": -0.21}, "refractive_indices_for_light_polarised": {"along a": 2.772, "along b": 2.583, "along c": 2.476}}, "structure": {"cell": {"a": 6.599, "b": 7.921, "c": 8.252}, "sites": [["Ba", "2a", 0, 0, 0], ["Au", "4j", 0, 0.5, 0.1762], ["Si", "2c", 0, 0, 0.5], ["Se", "8k", 0.1929, 0.1739, 0.6605]], "relaxed_in": "r²SCAN+rVV10", "starting_structure": "a calculated one, made by putting other elements into a structure from the Materials Project or the Crystallography Open Database and relaxing it with the learned potential PET-OMat"}, "ground_state": {"method": "r²SCAN+rVV10", "program": "dft", "energy_above_hull_meV_per_atom": 26, "magnetic_order": "none"}, "notes_on_the_results": {"notes": ["The electrons' response keeps r²SCAN's own gap, which is about 1.0 eV on its k-mesh, though a mesh can miss the band edges. The cell is clamped, as above its acoustic resonances, so the part that a piezoelectric strain adds is left out.", "An assumed error of 0.06 eV/Å² in the force constants could change the largest r by about 1.21 pm/V.", "The product n³r is largest for about the same light and field as r.", "The ratio of n³r to the clamped permittivity along the field is largest for about the same light and field as r.", "The remaining notes are on the crystal's structure and ground state.", "At its size, the gap in r²SCAN+rVV10 is typically 20 to 40% too narrow, by our tests, and can be under half the real one."]}, "run_times": {"this_property": ["r²SCAN DFPT Raman tensors and χ⁽²⁾ with their ground state (8 atoms, 4×4×4 k-mesh, 7×7×7 k-mesh for the density and further k-points of its own for the field's response): 2.4 min on 16 vCPUs (AMD EPYC).", "r²SCAN+rVV10 finite-difference Γ-point phonons with their ground state (8 atoms, 96 k-points): 2.3 min on 4 vCPUs (Intel Xeon 6975P-C).", "r²SCAN+rVV10 finite-difference Γ-point phonons with their ground state (8 atoms, 384 k-points): 2.2 min on 16 vCPUs (AMD EPYC).", "r²SCAN DFPT permittivity and Born charges with their ground state (8 atoms, 96 k-points, further k-points of its own for the field's response): 1.8 min on 4 vCPUs (Intel Xeon 6975P-C).", "Together these used 89 vCPU-minutes."]}}